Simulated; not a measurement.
{"formula": "Y2AgIn3", "space_group": "Fmmm", "property": "magnetic ground state among collinear orders", "method": {"name": "r²SCAN", "program": "dft", "known_error": "On metals with no moment on V to Ni or in an f shell in our tests, it told rightly whether a magnet has a net moment or is an antiferromagnet in 4 of 7, gave moments to 7 of 18 that have no magnetic order, and made weak magnets' moments several times too large. Its competing phases and elements may have used any of our builds. Put on one zero, their energies agreed within 0.13 meV per atom in nine of ten, but about one magnetic run in fifty ended in another state."}, "notes": ["The moments are spins alone, and a site's is that within a sphere whose radius is about 0.4 of its atom's shortest bond.", "A label such as Y1 counts that element's sites, in the structure's order."], "caution": "Some of these results are doubtful; see the notes after them.", "structure": {"cell": {"a": 7.223, "b": 9.688, "c": 16.765}, "sites": [["Y", "8f", 0.25, 0.25, 0.25], ["Y", "8g", 0.2463, 0, 0], ["Ag", "8i", 0, 0, 0.167], ["In", "8i", 0, 0, 0.3303], ["In", "16m", 0, 0.2455, 0.0851]], "relaxed_in": "r²SCAN", "starting_structure": "a calculated one from the Alexandria database"}, "values": {"magnetic_order": "ferromagnetic", "kind_of_order_is_decided_in_this_method": false, "net_moment_μB_per_formula_unit": 0.42, "magnetisation_T": 0.033, "site_moments_μB": {"Y1": 0.14, "Y2": 0.07}, "spin_polarisation_at_fermi_level_percent": -2, "list_of_orders": [{"order": "parallel spins", "energy_meV_per_magnetic_atom": 0}, {"order": "parallel spins on Y1 with the smaller Y1 opposed", "energy_meV_per_magnetic_atom": 2.6}, {"order": "no moments", "energy_meV_per_magnetic_atom": 9.9}]}, "ground_state": {"method": "r²SCAN", "program": "dft", "energy_above_hull_meV_per_atom": 32}, "notes_on_the_results": {"notes": ["By their coarse meshes of k-points, the list's energies can be several meV off.", "The polarisation is averaged over about 0.1 eV, and is negative since it favours the minority spin.", "The crystal lies 32 meV per atom above another structure of this formula, one built by analogy with a form of Y₂AgGa₃, in space group P3m1.", "The magnetic order is undecided, since the lowest states are too close to rank with confidence. One of them has no net moment, and the values are for another. DFT often gives a metal weak moments that the real one lacks, so this one's may not be real.", "This is the lowest state found from ten collinear starts. The list's distances and energies, per magnetic atom, are from rougher runs with fewer k-points, on the structure relaxed from parallel spins. With the two compared states relaxed and with the full k-points, the best other state lies 8.2 meV per magnetic atom higher. The atoms that count as magnetic here are half of the Y."]}}